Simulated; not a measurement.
{"formula": "Hf4GaSi3", "space_group": "Pmm2", "property": "electric field gradients and quadrupole couplings", "method": {"name": "r²SCAN", "program": "dft", "known_error": "In our tests on 74 crystals, 83 quadrupole couplings of various elements lay typically 10% from the measured ones, and within 25% four times in five, though small ones can be far off."}, "notes": ["The gradients are for atoms at rest. Vzz is the tensor's principal value of largest size. A coupling is the size of eQVzz/h, for the isotope's tabulated quadrupole moment Q (Stone, IAEA, INDC(NDS)-0833, 2021). A site's number counts its element's sites in the structure's order.", "Spin–orbit coupling is left out, which can move the gradients at and beside Hf. In our tests it moved some heavy elements' by next to nothing, and Bi's in Bi₂Se₃ by over half."], "values": {"sites": {"Hf1": {"Vzz_1e21_V_per_m2": -7.07, "asymmetry": 0.09, "isotope": "177Hf", "quadrupole_coupling_size_MHz": 576, "highest_NQR_line_MHz": 123}, "Hf2": {"Vzz_1e21_V_per_m2": -6.77, "asymmetry": 0.05, "isotope": "177Hf", "quadrupole_coupling_size_MHz": 552, "highest_NQR_line_MHz": 118}, "Hf3": {"Vzz_1e21_V_per_m2": -4.98, "asymmetry": 0.33, "isotope": "177Hf", "quadrupole_coupling_size_MHz": 406, "highest_NQR_line_MHz": 86.1}, "Hf4": {"Vzz_1e21_V_per_m2": -0.65, "asymmetry": 0.08, "isotope": "177Hf", "quadrupole_coupling_size_MHz": 52.9, "highest_NQR_line_MHz": 11.3}, "Ga": {"Vzz_1e21_V_per_m2": -3.17, "asymmetry": 0.31, "Vzz_axis": "along a", "isotope": "69Ga", "quadrupole_coupling_size_MHz": 13.1, "highest_NQR_line_MHz": 6.66}, "Si1": {"Vzz_1e21_V_per_m2": -1.41, "asymmetry": 0.03}, "Si2": {"Vzz_1e21_V_per_m2": -1.53, "asymmetry": 0.79}, "Si3": {"Vzz_1e21_V_per_m2": -1.63, "asymmetry": 0.35}}}, "structure": {"cell": {"a": 3.725, "b": 3.746, "c": 9.887}, "sites": [["Hf", "1a", 0, 0, 0], ["Hf", "1b", 0, 0.5, 0.288], ["Hf", "1c", 0.5, 0, 0.493], ["Hf", "1d", 0.5, 0.5, 0.7909], ["Ga", "1a", 0, 0, 0.7227], ["Si", "1b", 0, 0.5, 0.5633], ["Si", "1c", 0.5, 0, 0.2207], ["Si", "1d", 0.5, 0.5, 0.0642]], "relaxed_in": "r²SCAN", "starting_structure": "a guess, made by putting other elements into another crystal's structure, and relaxing or resizing it with learned potentials"}, "ground_state": {"method": "r²SCAN", "program": "dft", "energy_above_hull_meV_per_atom": 2, "magnetic_order": "none"}, "notes_on_the_results": {"notes": ["By Löwdin's projections, Ga's p orbital along the axis of Vzz holds 0.92 electrons, and the two across it 0.82 each on average. These counts move charge from anions to cations, so they compare only between sites with like neighbours, and to about 0.03 electron. In our tests an imbalance of under 0.2 electron followed the gradient poorly.", "At Hf1, Hf2, Hf3, Hf4, Si1, Si2 and Si3, a coarser mesh of k-points may change the gradient by up to a quarter, or by 0.04 × 10²¹ V/m² where it is small."]}, "run_times": {"this_property": ["r²SCAN single point with electric field gradients, 2 runs (8 atoms): 30 s (1,352 k-points) and 47 s (2,880 k-points) on 16 vCPUs (AMD EPYC).", "r²SCAN single point (8 atoms, 704 k-points): 68 s on 4 vCPUs (AMD EPYC).", "Together these used 25 vCPU-minutes."]}}